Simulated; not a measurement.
{"formula": "InNbO4", "space_group": "Pnc2", "property": "spontaneous polarisation and its reversal", "method": {"name": "r²SCAN, by the Berry phase along a path from a relaxed non-polar structure, at 0 K", "program": "The DFT code, with our own scripts for that structure, the path, the branch and the barrier", "known_error": "In our tests on 22 ferroelectric phases, the polarisation at 0 K was typically 28% from the one measured at finite temperature and usually too high, by half or more in all five with barriers under 5 meV per atom. At worst it was 6.6 times the measured one in SrBi₂Ta₂O₉ and 3.5 times in Sn₂P₂S₆, or 1.9 and 2.3 times other published values, which we took up only after seeing those misses. No measurement tests the barrier or the field."}, "notes": ["The polarisation by this route is the change from the reference, a non-polar structure halfway to the reversed crystal, on the one branch that the Berry phase follows over 7 points of a path from there to the crystal, which are interpolated and not relaxed. It is the charge that this route carries, and one that moves other atoms, or turns whole molecules, can give another size or the opposite sign.", "The reference was relaxed with its symmetry held, and is given with its own axes, origin and order of sites.", "The reference is the top of the path. Another route could be easier.", "The remaining notes are on the crystal's structure and ground state.", "In a wide-gap oxide of Ti, V, Nb, Ta, Mo or W, the gap in r²SCAN is typically 0 to 15% below the measured edge of absorption, by our tests."], "caution": "Some of these results are doubtful; see the notes after them.", "structure": {"cell": {"a": 5.2, "b": 4.831, "c": 5.808}, "sites": [["In", "2a", 0, 0, 0], ["Nb", "2b", 0.5, 0, 0.3729], ["O", "4c", 0.1947, 0.2097, 0.2873], ["O", "4c", 0.3434, 0.7424, 0.5695]], "relaxed_in": "r²SCAN", "starting_structure": "a guess, made by putting other elements into a known structure and scaling its cell"}, "values": {"spontaneous_polarisation_μC_per_cm2": null, "switching_barrier_upper_bound_meV_per_atom": 54.7, "polar_well_depth_upper_bound_meV_per_atom": 54.7, "ideal_switching_field_upper_bound_MV_per_cm": null, "polarisation_by_this_route_μC_per_cm2": 3.4, "its_components_along_the_axes_μC_per_cm2": {"c": 3.4}, "quanta_between_branches_μC_per_cm2": {"c": 63.8}, "shifts_along_the_polarisation_Å": {"In": 0.42, "Nb": -0.32, "O1": 0.19, "O2": -0.19}, "reference_band_gap_eV": 2.63, "reference_energy_above_the_crystal_meV_per_atom": 54.7, "reference_structure": {"space_group": "Pban", "origin_choice": 2, "cell": {"a": 5.065, "b": 5.395, "c": 5.032}, "sites": [["In", "2a", 0.25, 0.25, 0], ["Nb", "2c", 0.75, 0.25, 0.5], ["O", "8m", 0.0292, 0.5758, 0.2591]]}}, "ground_state": {"method": "r²SCAN", "program": "dft", "energy_above_hull_meV_per_atom": 24, "magnetic_order": "none"}, "notes_on_the_results": {"notes": ["The polarisation is given as this route's and not as the crystal's, since the route carries so little charge for its barrier that a field is unlikely to drive it.", "The shifts of the crystal's sites run from the reference to the crystal, and are measured from the mean of the O atoms. The largest shift in any direction is 0.51 Å, of O.", "No switching field is given, since that needs a clear barrier, and a polarisation that is sizeable and grows steadily all along the path.", "The path has a gap at every point that was calculated.", "Another reference, in space group Pmna, lies 247 meV per atom above the crystal. Its unrelaxed path's barrier is 247 meV per atom. By that route the polarisation would be 131 μC/cm² along +c, since other atoms end in other places, and so more or less charge is carried across the crystal.", "Another reference, in space group P2/c, lies 261 meV per atom above the crystal. Its unrelaxed path's barrier is 261 meV per atom. By that route the polarisation would be 35.3 μC/cm² along +c, since other atoms end in other places, and so more or less charge is carried across the crystal.", "Another reference, in space group Pmna, lies 247 meV per atom above the crystal. Its unrelaxed path's barrier is 267 meV per atom. By that route the polarisation would be 124 μC/cm² along −c, since other atoms end in other places, and so more or less charge is carried across the crystal.", "The search went on to far references, which take a large shear, or a shift of over 1.2 Å for some atom or 0.56 Å as a root mean square. Their paths' values are printed only for comparison, since a real crystal may well not switch by so long a route.", "A far one, in space group P4/nbm, lies 442 meV per atom above the crystal. Its unrelaxed path's barrier is 442 meV per atom, and it carries 67.2 μC/cm².", "A far one, in space group P2_1/c, lies 118 meV per atom above the crystal. Its unrelaxed path's barrier is 450 meV per atom, and it carries 3.4 μC/cm².", "The remaining notes are on the crystal's structure and ground state.", "The crystal lies 24 meV per atom above another structure of this formula, a measured one (COD 1524100) in space group P2/c."]}, "run_times": {"this_property": ["r²SCAN relaxation, 12 runs (12 atoms): from 8 s (54 k-points, 2 steps) to 22 s (72 k-points, 10 steps) on 4 vCPUs (AMD EPYC), summing to 2.7 min.", "r²SCAN relaxation (12 atoms, 250 k-points, 2 steps): 6 s on 16 vCPUs (AMD EPYC).", "r²SCAN single point, 5 runs (12 atoms): from 14 s (300 k-points) to 19 s (270 k-points) on 4 vCPUs (AMD EPYC), summing to 78 s.", "r²SCAN single point with band energies, 10 runs (12 atoms): from 6 s (54 k-points, bands at 4 k-points) to 20 s (54 k-points, bands at 95 k-points) on 4 vCPUs (AMD EPYC), summing to 1.9 min.", "r²SCAN single point with band energies, 2 runs (12 atoms): 6 s (72 k-points, bands at 139 k-points) and 9 s (60 k-points, bands at 144 k-points) on 16 vCPUs (AMD EPYC).", "r²SCAN single point with Berry-phase polarisation, 46 runs (12 atoms): from 12 s (5×5×5 k-mesh) to 82 s (336 k-points) on 4 vCPUs (AMD EPYC), summing to 31 min.", "The learned potential PET-OMat, screening of polarisation-switching paths (12 atoms, 2 paths): 12 s on 4 vCPUs (Intel Xeon).", "Together these used 2.6 vCPU-hours."]}}